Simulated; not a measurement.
{"formula": "Rh2ZnIn", "space_group": "P4/mmm", "property": "orbital make-up of the electronic states", "method": {"name": "r²SCAN, with Löwdin's projections of the states", "program": "our DFT code", "known_error": "In our tests on 61 crystals, our DFT code and VASP agreed within 0.05 eV on a centre and 1 point on a share nine times in ten, but another choice of orbitals often changes a share by 10 to 60% of itself, and typically moves a centre by 0.1 eV, or by 0.3 for an early metal's d and 0.7 for a metal's p."}, "notes": ["Our DFT code projects the states on free atoms' orbitals, made orthogonal by Löwdin's method, and our own script averages over energy, so counts and shares are approximate.", "A shell's centre is the mean energy of the middle 80% of its filled states, over all its element's atoms, and its marks are the means around their 10% and 90% points. Its count includes its share of the bonds, so a formally empty shell has one too.", "In our tests against measurement (in arXiv:1505.05245 and arXiv:2007.11150), r²SCAN put the d states of Zn and Cd 1.6 to 3.2 eV too high.", "Energies are from the Fermi level, and states are counted down to −12 eV, or −17 for Zn 3d, In 5s and In 5p. A shell may have gaps between its marks, so its centre is a mean and needn't be a level. Weight in a distant band can pull a mark far out, and the centre too.", "Densities of states are of both spins, and are converged to about 5%, except beside narrow peaks and in dips. Those at the Fermi level are averaged over about 0.1 eV, so beside a steep edge they take in its tail.", "The rest of the states lies in shells that aren't named, such as most elements' outer s, or in no orbital, as between the atoms. Most metals' empty p shells aren't projected on, so their neighbours' counts and shares take in part of that weight.", "These states are calculated without spin–orbit coupling, which would split In 5p."], "values": {"filled_shells": {"Rh 4d": {"electrons_per_atom": 8.6, "centre_eV": -2.12, "lower_mark_eV": -4.4, "upper_mark_eV": -0.8}, "Zn 3d": {"electrons_per_atom": 10.0, "centre_eV": -6.88, "lower_mark_eV": -7.1, "upper_mark_eV": -6.1}, "In 5s": {"electrons_per_atom": 1.0, "centre_eV": -6.66, "lower_mark_eV": -9.0, "upper_mark_eV": -3.5}, "In 5p": {"electrons_per_atom": 2.1, "centre_eV": -3.96, "lower_mark_eV": -7.5, "upper_mark_eV": -1.2}}, "states_at_the_fermi_level_per_eV_per_atom": 0.32, "mean_states_per_eV_per_atom_in_ranges_from_the_fermi_level": {"−1.5 to 0 eV": 1.11, "−0.3 to 0 eV": 0.35, "0 to 0.3 eV": 0.28, "0 to 1.5 eV": 0.32}, "shares_at_the_fermi_level_percent": {"Rh 4d": 78, "In 5p": 9, "In 5s": 1, "Zn 3d": 1, "the rest": 10}, "states_at_the_fermi_level_per_eV_per_atom_of_its_element": {"Rh 4d": 0.5, "Zn 3d": 0.013, "In 5s": 0.018, "In 5p": 0.12}}, "structure": {"cell": {"a": 3.105, "c": 6.154}, "sites": [["Rh", "2g", 0, 0, 0.2341], ["Zn", "1c", 0.5, 0.5, 0], ["In", "1d", 0.5, 0.5, 0.5]], "relaxed_in": "r²SCAN", "starting_structure": "a calculated one from the Open Quantum Materials Database"}, "ground_state": {"method": "r²SCAN", "program": "our DFT code", "energy_above_hull_meV_per_atom": 0, "magnetic_order": "none"}, "notes_on_the_results": {"notes": ["Within 1.5 eV of the Fermi level the density of states, per eV and atom and averaged over about 0.1 eV, is highest (2.06) at −0.90 eV. It stays above half of that from −2.28 to −0.68 eV, which reaches beyond those 1.5 eV. Within 1.5 eV of the Fermi level it is lowest (0.15) at +0.45 eV."]}, "run_times": {"this_property": ["Our DFT code, r²SCAN single point with density of states (4 atoms, 726 k-points, 4,851-point k-mesh for the density of states): 16 s on 4 vCPUs (AMD EPYC)."]}}